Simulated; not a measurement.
{"formula": "NaPtIrO4", "space_group": "Imma", "property": "spin–orbit splittings at the band edges", "method": {"name": "r²SCAN with spin–orbit coupling", "program": "dft", "known_error": "In our tests on 11 semiconductors with no atom heavier than tellurium, r²SCAN's split-off energies were typically 5% under the measured ones (in Carrier and Wei, arXiv:cond-mat/0403409), while its gaps are usually too narrow, and its spin splittings have had only one test against measurement (Sakano et al., arXiv:1205.3005)."}, "notes": ["The bands, and so the gap, were made self-consistent with spin–orbit coupling, with no atom moved.", "The crystal has an inversion, which with time reversal keeps every level twofold, so no band's spins are split.", "Coordinates of k are in the reciprocal axes of the conventional cell.", "The remaining notes are on the crystal's structure and ground state.", "With spin–orbit coupling a gap in r²SCAN is usually too narrow, so it needn't be nearer the real one than the gap without."], "caution": "The crystal's structure or ground state is in some doubt; see the notes after the results.", "values": {"r²SCAN_gap_without_the_coupling_eV": 0.86, "r²SCAN_gap_with_the_coupling_eV": 0.72, "valence_top_at": "zone-boundary point k = (0, 0, 1)", "conduction_bottom_at": "zone-boundary point k = (0, 0, 1)", "valence_spin_splitting_meV": 0, "valence_spin_splitting_coefficient_α_eV_Å": 0, "conduction_spin_splitting_meV": 0, "conduction_spin_splitting_coefficient_α_eV_Å": 0}, "structure": {"cell": {"a": 6.252, "b": 6.371, "c": 8.894}, "sites": [["Na", "4e", 0, 0.25, 0.6252], ["Pt", "4c", 0.25, 0.25, 0.25], ["Ir", "4a", 0, 0, 0], ["O", "8h", 0, 0.0446, 0.2303], ["O", "8i", 0.2083, 0.25, 0.0228]], "relaxed_in": "r²SCAN", "starting_structure": "a calculated one from the Alexandria database"}, "ground_state": {"method": "r²SCAN", "program": "dft", "energy_above_hull_meV_per_atom": 99, "magnetic_order": "none"}, "notes_on_the_results": {"notes": ["Without the coupling, the valence edge at the zone-boundary point k = (0.5, 0, 0.5) has three levels within 587 meV. With it, the second pair of levels there lies 452 meV lower than the first, and the third 773 meV lower. The closest fit to one threefold level has a split-off energy of 381 meV. That doesn't count as a value, since levels so far apart may be unrelated, and fit by chance.", "Without the coupling, the conduction edge isn't a threefold level that lies clear of the other bands, so it gets no split-off energy.", "The remaining notes are on the crystal's structure and ground state.", "In our tests on compounds of Rh, Ir, Pd, Pt or Au with oxygen or a halogen, so narrow a gap in r²SCAN was typically 45 to 65% narrower than HSE06's, which may itself be too wide."]}, "run_times": {"this_property": ["r²SCAN+SOC single point with band energies (14 atoms, 75 k-points, with a search for the band edges over many further k-points): 16 s on 16 vCPUs (Intel Xeon)."]}}